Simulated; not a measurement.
{"series": "adsorption of a growth species, as the face changes (reaction: GaH(g) → GaH*; crystal: AlN; cover: none)", "what_changes": "the face", "about": "These values are gathered from the members' own records, and the series may have further members that aren't given here. A pair of members is compared in the methods that have both. The methods disagree on it if two put it in opposite orders, each by more than any stated margin, and it's otherwise too close to tell if one is within that margin. Signs are counted likewise. A percentage is null where the mean size is within the margin. Agreement between methods doesn't show that they're right.", "quantities": [{"quantity": "the adsorption energy, in eV", "methods_and_checks": ["Plane-wave PAW DFT on slabs in the DFT code, with no zero-point terms. A learned potential proposed the structures, r²SCAN+rVV10 converged them, and any other method is a single point on those. This sort of step hasn't been checked against measurements. Where 17 of our saddles' energies from the gas were set against experiments, mostly for small molecules on silicon and metals, r²SCAN+rVV10 was off by 0.38 eV on average (70% of their mean size), and too low in 16. On the same structures the error was 0.30 eV (55%) in rev-vdW-DF2, 0.28 eV (51%) in RPBE. RPBE has no dispersion term, so can put a state that dispersion binds, as it does a large adsorbed molecule, far too high. The methods' agreement is therefore also counted without it."], "members": [{"member": "(000-1)-2×2 with metal adatoms", "note": "Its own record lists a doubt. It opens a bond of the surface's as it binds.", "r²SCAN+rVV10": -2.43, "HSE06-D3(BJ)": -2.49, "rev-vdW-DF2": -2.07, "RPBE": -1.66, "ωB97M-V": -2.22}, {"member": "(0001)-2×2 with metal adatoms", "note": "Its own record lists a doubt.", "r²SCAN+rVV10": -3.14, "HSE06-D3(BJ)": -3.19, "rev-vdW-DF2": -2.72, "RPBE": -2.32, "ωB97M-V": -2.81}, {"member": "(10-10)", "r²SCAN+rVV10": -2.53, "HSE06-D3(BJ)": -2.56, "rev-vdW-DF2": -2.18, "RPBE": -1.79, "ωB97M-V": -2.28}], "agreement": {"margin": 0.03, "all methods but RPBE": {"on_each_member's_sign": {"agree": 3, "disagree": 0}, "on_each_pair's_order": {"agree": 3, "disagree": 0}}, "all methods": {"on_each_member's_sign": {"agree": 3, "disagree": 0}, "on_each_pair's_order": {"agree": 3, "disagree": 0}}, "HSE06-D3(BJ) against r²SCAN+rVV10": {"on_each_member's_sign": {"agree": 3, "disagree": 0}, "on_each_pair's_order": {"agree": 3, "disagree": 0}, "mean_difference": -0.0467, "mean_absolute_difference_as_percent_of_the_mean_size": 1.7, "mean_absolute_difference_in_changes_between_members_as_percent_of_their_mean_size": 4.2}, "rev-vdW-DF2 against r²SCAN+rVV10": {"on_each_member's_sign": {"agree": 3, "disagree": 0}, "on_each_pair's_order": {"agree": 3, "disagree": 0}, "mean_difference": 0.377, "mean_absolute_difference_as_percent_of_the_mean_size": 14.0, "mean_absolute_difference_in_changes_between_members_as_percent_of_their_mean_size": 9.9}, "ωB97M-V against r²SCAN+rVV10": {"on_each_member's_sign": {"agree": 3, "disagree": 0}, "on_each_pair's_order": {"agree": 3, "disagree": 0}, "mean_difference": 0.263, "mean_absolute_difference_as_percent_of_the_mean_size": 9.8, "mean_absolute_difference_in_changes_between_members_as_percent_of_their_mean_size": 16.9}, "RPBE against r²SCAN+rVV10": {"on_each_member's_sign": {"agree": 3, "disagree": 0}, "on_each_pair's_order": {"agree": 3, "disagree": 0}, "mean_difference": 0.777, "mean_absolute_difference_as_percent_of_the_mean_size": 28.8, "mean_absolute_difference_in_changes_between_members_as_percent_of_their_mean_size": 11.3}}}]}